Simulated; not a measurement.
{"formula": "Pd3Pt3In2", "space_group": "Pmmm", "property": "Bader charges", "method": {"name": "r²SCAN, with Bader's analysis of the density", "program": "our DFT code", "known_error": "In our tests on over 100 crystals, our DFT code's and VASP's mean charges of an element differed by 0.01 e in the median, and by about 0.3 e at most, in perchlorates, where our DFT code's match a calculation with all the electrons."}, "notes": ["Sites are numbered by element in the order of the structure's list, and are given only where an element's atoms differ by 0.05 e or more.", "A Bader charge is not an oxidation state: in a salt it's usually smaller, and in an alloy it also counts how the atoms share the space.", "Our own script averages the atoms' charges, and gives any maximum of the density on a bond between two like atoms of a non-metal or metalloid to those atoms.", "Electrons between the atoms, as in an electride, count as an atom's unless the density has a maximum there.", "The values leave out spin–orbit coupling."], "structure": {"cell": {"a": 3.957, "b": 4.009, "c": 8.109}, "sites": [["Pd", "1a", 0, 0, 0], ["Pd", "2r", 0, 0.5, 0.2503], ["Pt", "1c", 0, 0, 0.5], ["Pt", "1f", 0.5, 0.5, 0], ["Pt", "1h", 0.5, 0.5, 0.5], ["In", "2s", 0.5, 0, 0.2482]], "relaxed_in": "r²SCAN", "starting_structure": "a calculated one from the Alexandria database"}, "values": {"mean_charges_e": {"Pd": -0.17, "Pt": -0.5, "In": 1.01}, "charges_of_unlike_sites_e": {"Pt1": -0.47, "Pt2": -0.57, "Pt3": -0.46}, "mean_basin_volumes_Å3": {"Pd": 15.6, "Pt": 18.2, "In": 13.6}}, "ground_state": {"method": "r²SCAN", "program": "our DFT code", "energy_above_hull_meV_per_atom": 11, "magnetic_order": "none"}, "run_times": {"this_property": ["Our DFT code, r²SCAN single point with Bader charges (8 atoms, 648 k-points): 38 s on 4 vCPUs (AMD EPYC)."]}}